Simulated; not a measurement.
{"formula": "NiSn(PO4)2", "space_group": "P2_1/m", "property": "lattice thermal conductivity", "of": {"temperature_K": 600}, "method": {"name": "the phonons' Boltzmann equation with three-phonon, four-phonon and isotope scattering but none by spins, and wave-like tunnelling between branches, on forces from r²SCAN+U", "program": "The DFT code, phono3py 4.13 and FourPhonon 1.3, with our own scripts for the force constants", "known_error": "In our test of r²SCAN near 300 K on 44 crystals that are bonded in three dimensions, it lay typically 13% above single crystals' measured values and 50% above polycrystals', and one in ten was off by a factor of 2. None of those was a metal or a magnet, or held hydrogen."}, "notes": ["The crystal is taken as perfectly ordered, and any mixing of its elements on one kind of site, as in a solid solution, would usually lower the conductivity, and greatly if their masses differ widely.", "The conductivity is a mean over directions, for the perfect lattice as it is at 0 K, whether or not that survives to this temperature.", "The force constants were fitted to the forces in 36 randomly displaced supercells, with Born charges found by perturbation theory with PBEsol+U, on the crystal as relaxed in that, with a U of 6.2 eV on Ni.", "The strongest bonds set the cubic forces' share, which says little of a loosely held atom.", "The carriers' medians are weighted by the heat that each mode carries, and that of the free path needn't be the product of the other two. These medians follow whichever modes still carry the heat, so more scattering can raise them.", "Branches are counted from the lowest at each wavevector.", "The phonons' mesh has 315 wavevectors, and a listed mode's share of the heat is that of all its equivalent wavevectors together. The modes nearest Γ also stand for the longer waves that the mesh misses, so their shares, and those of the lowest frequencies, depend on the mesh.", "Tunnelling between branches is in the conductivity, and is left out of the shares of the heat and of the medians.", "An element's sites are numbered in the order in which the structure lists them.", "The heat capacity and the diffusivity too are the vibrations' alone.", "Wavevectors q are in the reciprocal axes of the conventional cell.", "The values leave out spin–orbit coupling.", "The remaining notes are on the crystal's structure and ground state.", "In our tests on oxides of divalent Mn or Ni, the gap in r²SCAN with a U was mostly too narrow, by up to 1.8 eV.", "r²SCAN+U can choose the wrong magnetic order, or give one to a crystal that really has none."], "structure": {"cell": {"a": 4.856, "b": 5.828, "c": 9.839, "beta": 90.27}, "sites": [["Ni", "2e", 0.0725, 0.25, 0.2253], ["Sn", "2e", 0.4385, 0.25, 0.7258], ["P", "2e", 0.6142, 0.25, 0.4097], ["P", "2e", 0.8739, 0.25, 0.9144], ["O", "2e", 0.1822, 0.25, 0.8834], ["O", "2e", 0.309, 0.25, 0.3888], ["O", "2e", 0.6865, 0.25, 0.5618], ["O", "2e", 0.8291, 0.25, 0.0643], ["O", "4f", 0.2372, 0.5424, 0.6607], ["O", "4f", 0.2764, 0.5466, 0.1621]], "relaxed_in": "r²SCAN+U (U = 2.4 eV on Ni)", "starting_structure": "a calculated one from the Materials Project"}, "values": {"conductivity_W_per_m_K": 3.6, "conductivity_by_axis_W_per_m_K": {"a": 3.8, "b": 3.9, "c": 3.2}, "principal_conductivities_W_per_m_K": [3.1, 3.9, 3.9], "isotopically_pure_conductivity_W_per_m_K": 3.6, "conductivity_in_100_nm_grains_W_per_m_K": 2.7, "conductivity_by_axis_within_one_100_nm_grain_W_per_m_K": {"a": 2.7, "b": 3.1, "c": 2.3}, "frequency_below_which_heat_is_carried_in_100_nm_grains_cm-1": {"50%": 73, "90%": 181}, "percent_of_heat_by_the_lowest_three_branches_in_100_nm_grains": 71, "lattice_thermal_diffusivity_mm2_per_s": 1.2, "isochoric_heat_capacity_MJ_per_m3_K": 3.09, "heat_carriers": {"median_free_path_nm": 25, "median_speed_km_per_s": 3.1, "median_lifetime_ps": 7.6, "percent_of_heat_capacity_that_carries_half_the_heat": 0.6}, "frequency_below_which_heat_is_carried_cm-1": {"50%": 59, "90%": 139}, "percent_of_heat_by_frequency_cm-1": {"0 to 50": 38, "50 to 100": 43, "100 to 150": 10, "150 to 200": 3, "200 to 250": 1, "250 to 300": 1, "over 300": 4}, "percent_of_heat_by_branch": {"1": 24, "2": 31, "3": 23, "4": 5, "5": 4, "6": 1, "7 to 72": 11}, "modes_that_carry_the_most_heat": [{"branch": 3, "at": "q = (1/9, 0, 0)", "equivalent_wavevectors": 2, "frequency_cm-1": 40, "speed_km_per_s": 5.0, "lifetime_ps": 28, "percent_of_heat": 3.9}, {"branch": 2, "at": "q = (0, 0, 1/5)", "equivalent_wavevectors": 2, "frequency_cm-1": 24, "speed_km_per_s": 3.5, "lifetime_ps": 47, "percent_of_heat": 2.7}, {"branch": 2, "at": "q = (1/9, 1/7, 0)", "equivalent_wavevectors": 4, "frequency_cm-1": 40, "speed_km_per_s": 3.5, "lifetime_ps": 23, "percent_of_heat": 2.7}, {"branch": 2, "at": "q = (0, 1/7, 0)", "equivalent_wavevectors": 2, "frequency_cm-1": 29, "speed_km_per_s": 3.5, "lifetime_ps": 36, "percent_of_heat": 2.6}, {"branch": 3, "at": "q = (0, 0, 1/5)", "equivalent_wavevectors": 2, "frequency_cm-1": 34, "speed_km_per_s": 4.2, "lifetime_ps": 30, "percent_of_heat": 2.4}, {"branch": 2, "at": "q = (1/9, 0, 0)", "equivalent_wavevectors": 2, "frequency_cm-1": 25, "speed_km_per_s": 3.4, "lifetime_ps": 36, "percent_of_heat": 2.3}, {"branch": 2, "at": "q = (0, 1/7, 1/5)", "equivalent_wavevectors": 4, "frequency_cm-1": 40, "speed_km_per_s": 3.7, "lifetime_ps": 16, "percent_of_heat": 2.0}, {"branch": 1, "at": "q = (1/9, 1/7, 0)", "equivalent_wavevectors": 4, "frequency_cm-1": 38, "speed_km_per_s": 3.4, "lifetime_ps": 18, "percent_of_heat": 2.0}], "heat_capacity_weighted_anharmonic_linewidth_percent_of_frequency": 3.2, "cubic_forces_at_classical_thermal_displacements_percent_of_harmonic": 17, "four_phonon_percent_of_heat_carrying_phonons_scattering": 11, "tunnelling_percent_of_conductivity": 11}, "ground_state": {"method": "r²SCAN+U", "program": "dft", "energy_above_hull_meV_per_atom": 33, "magnetic_order": "antiferromagnetic"}, "notes_on_the_results": {"notes": ["The direction of the lowest principal value lies 23° from c.", "The forces are those of the antiferromagnetic state that was calculated, at 0 K. Its spins then have less symmetry than the crystal, so the fit averages the force constants over their domains, and misses the harmonic forces by 0.4%. Heat that the spins carry is left out, and so is their scattering of phonons. That scattering would lower the lattice's part, above all where the spins are disordered. In our test at 300 K, MnF₂, MnO and MnTe, and NiO and Fe₂O₃ with a U, came out at 0.7 to 1.4 times their measured conductivities, but Cr₂O₃ at 3.4 times.", "The conductivity would be 13% higher without four-phonon scattering, and unchanged in the relaxation-time approximation.", "Our own correction for the longest sound waves, which phono3py's mesh samples poorly, gives 14% of the conductivity.", "The grains' walls are taken to scatter every phonon. The conductivity in grains includes 0.39 W/(m K) of tunnelling, which was calculated again with the walls' scattering added to the modes' widths. The values by axis within one grain include tunnelling.", "Tunnelling isn't calculated again for the mean values without four-phonon scattering and with one isotope of each element, but is held at 0.39 W/(m K).", "By the fitted force constants, the lowest optical mode at Γ is 71 cm⁻¹, moving the atoms mostly along a, with 34% of its kinetic energy on Sn, 34% on O (14% on O6), 18% on Ni and 14% on P; and the lowest mode of the waves that double the cell, at q = (0, 0, 1/2), is 43 cm⁻¹, moving the atoms mostly along a, with 36% of its kinetic energy on Sn, 33% on O (11% on O6), 16% on P (11% on P2) and 16% on Ni. A mode can be low because its atoms are heavy, so these shares needn't show which atom is held most loosely.", "A separate calculation of its harmonic spectrum, by frozen waves, found no imaginary mode at its own wavevectors."]}, "run_times": {"this_property": ["Drawing of randomly displaced supercells: 6 s on 4 vCPUs (AMD EPYC).", "r²SCAN+U single point, 40 runs (spin-polarised): from 26 s (144 atoms, 2 k-points) to 2.5 min (240 atoms, 4 k-points) on 16 vCPUs, summing to 48 min.", "PBEsol+U single point, 2 runs (48 atoms, spin-polarised): 11 s (16 k-points) and 29 s (64 k-points) on 16 vCPUs (AMD EPYC).", "PBEsol+U relaxation (48 atoms, 16 k-points, spin-polarised, 7 steps): 26 s on 16 vCPUs (AMD EPYC).", "PBEsol+U single point with band energies, 2 runs (48 atoms, 64 k-points, spin-polarised): 42 s (bands at 22 k-points) and 82 s (bands at 103 k-points) on 16 vCPUs (AMD EPYC).", "PBEsol+U DFPT permittivity and Born charges with their ground state (48 atoms, 36 k-points, further k-points of its own for the field's response, spin-polarised): 2.9 min on 16 vCPUs (AMD EPYC).", "phono3py and FourPhonon, phonon Boltzmann transport with three-phonon scattering and randomly sampled four-phonon processes, after a fit of force constants to given forces (24 atoms, 315 three-phonon q-points): 12 min on 16 vCPUs (AMD EPYC).", "Together these used 18 vCPU-hours."]}}